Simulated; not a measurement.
{"formula": "YPdIn", "space_group": "P-62m", "property": "vacancy", "of": {"defect": "Pd vacancy", "site": ["Pd", "1a", 0, 0, 0], "charge": 0}, "method": {"name": "r²SCAN supercell, relaxed in a fixed cell", "program": "dft", "known_error": "In 25 pure metals the vacancy's energy was 0.3 eV from the measured one on average and up to 1.1 eV off; no alloy or metallic compound was checked, and of magnetic compounds only two oxides, whose O vacancies were 0.3 and 0.9 eV too high."}, "notes": ["It is in a supercell of 54 atoms that repeats every 10.8 Å.", "In the compound the chemical potential of Pd is at most its element's, and wherever it is lower, the vacancy costs less by as much.", "An element's sites are numbered in the order in which the structure lists them."], "caution": "The crystal's structure or ground state is in some doubt; see the notes after the results.", "values": {"formation_energy_with_its_atom_put_in_its_element_eV": 1.55, "the_same_with_no_atom_moved_eV": 1.8, "element_as": "fcc Pd (space group Fm-3m, ferromagnetic in r²SCAN, unlike the real metal; the moments lower that metal by about 10 meV per Pd atom)", "change_of_net_moment_muB": 0.0}, "structure": {"cell": {"a": 7.7, "c": 3.814}, "sites": [["Y", "3f", 0.4078, 0, 0], ["Pd", "1a", 0, 0, 0], ["Pd", "2d", "1/3", "2/3", 0.5], ["In", "3g", 0.7408, 0, 0.5]], "relaxed_in": "r²SCAN", "starting_structure": "a calculated one from the Materials Project"}, "ground_state": {"method": "r²SCAN", "program": "dft", "energy_above_hull_meV_per_atom": 0, "magnetic_order": "none"}, "notes_on_the_results": {"notes": ["Of the sites that DFT relaxed, the cheapest is Pd1.", "Relaxing moves the nearest atoms: 6 In by 0.20 Å inwards on average; 3 Y by 0.17 Å outwards. The distances that shorten by 0.4 Å or more, to under 3.6 Å, are 3 In–In from 3.81 to 3.38 Å.", "A learned potential (PET-OMat) gave DFT its first guesses, and found no other low minimum by pushing the atoms around this vacancy. Also relaxed: Pd2, 0.64 eV higher (its largest move is In's 0.04 Å). That comparison is only on the relaxation's coarser k-points.", "The remaining notes are on the crystal's structure and ground state.", "Learned potentials relaxed some other structures of this formula and put them higher, and DFT didn't calculate them, so one may still be lower."]}, "run_times": {"this_property": ["The learned potential PET-OMat, relaxations of a supercell with a vacancy (53 atoms, 2 defect positions): 42 s on 16 vCPUs (AMD EPYC).", "r²SCAN relaxation in a fixed cell, 3 runs (3×3×3 k-mesh): from 40 s (54 atoms, 4 steps) to 55 s (53 atoms, 4 steps) on 16 vCPUs (AMD EPYC), summing to 2.3 min.", "r²SCAN single point, 8 runs: from 24 s (53 atoms, 3×3×3 k-mesh) to 1.9 min (53 atoms, 3×3×3 k-mesh, spin-polarised) on 16 vCPUs (AMD EPYC), summing to 9.2 min.", "r²SCAN single point (9 atoms, 162 k-points): 16 s on 4 vCPUs (AMD EPYC).", "Together these used 3.3 vCPU-hours.", "Its runs, timed or not, include those on the perfect crystal, but not any shared ones behind its element's energy."]}}